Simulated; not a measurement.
{"formula": "CaSiO3", "space_group": "P-1", "property": "point defect", "of": {"defect": "interstitial H"}, "method": {"name": "r²SCAN supercell at one k-point, searched from several starting structures in PBEsol, corrected for its size, and set against HSE06's band edges, with the energies of the states that are stable or nearly so from a larger supercell of 180 atoms", "program": "VASP 6.6.1, with our DFT code for the band edges and the permittivity, and pydefect 0.10.1 for the correction", "known_error": "Hydrogen's levels were 0.07 eV from measured ones on average in eight semiconductors, though in wide gaps it came out deep where a shallow state is also seen; formation energies were 0.5 eV off for Schottky and Frenkel pairs, nearly all in halides, and a like calculation of neutral oxygen vacancies was 0.8 eV off; those tests had no larger supercell."}, "notes": ["Charges from +1 to −1 were calculated, in a supercell of 90 atoms whose images lie 10.5 Å apart. There, at one mean-value k-point, away from Γ, VASP relaxed 48 defect structures with PBEsol, and then, with r²SCAN, the best at each charge that the defect held. A relaxation stops, often at its first step in the second functional, once it is predicted to gain under 4 meV more in the first or 8 meV in the second, and that gain is counted. One that runs out of steps may have up to 50 meV left. The size correction (after Kumagai and Oba) uses a static permittivity of 7.9 to 9.8 by axis.", "Only its likeliest places were calculated, so a lower one may have been missed. Only the nearest neighbours are listed, so longer bonds may be left out. HSE06 often makes so wide a gap too narrow, by a few tenths of an eV or, in the widest, by over 2 eV, so levels may lie further from one edge or both than is given, and one just inside the true gap may be missed. The edges' error also passes into the formation energies of charged states, and of those with a shallow or localised carrier.", "The remaining notes are on the crystal's structure and ground state.", "A real form can lie above another if it is made at high pressure or temperature. DFT can also misrank two forms, as r²SCAN puts rutile above anatase, and hcp Co above bcc.", "The gap in r²SCAN is typically 20 to 30% too narrow, by our tests."], "values": {"host_band_gap_eV": 6.59, "stable_charges": [1, -1], "transition_levels": [{"charges": "+1/-1", "above_valence_band_eV": 4.31, "below_conduction_band_eV": 2.29}], "formation_energy_with_fermi_level_at_valence_band_top_eV": {"+1": -2.05, "0": 3.21, "-1": 6.57}, "formation_energy_with_fermi_level_in_mid_gap_eV": 1.25, "growth_for_these_energies": {"favours_the_defect": "most", "chemical_potentials_from_elements_at_0_K_eV": {"H": -0.71}, "in_equilibrium_with": ["H₂ gas at 1000 K and 1 bar"]}}, "structure": {"cell": {"a": 6.654, "b": 6.696, "c": 9.274, "alpha": 69.76, "beta": 83.46, "gamma": 75.98}, "sites": [["Ca", "2i", 0.074, 0.4217, 0.3353], ["Ca", "2i", 0.2378, 0.2553, 0.0006], ["Ca", "2i", 0.4098, 0.768, 0.3525], ["Si", "2i", 0.0432, 0.0218, 0.6986], ["Si", "2i", 0.2704, 0.7737, 0.9844], ["Si", "2i", 0.3929, 0.6609, 0.7063], ["O", "2i", 0.0428, 0.7306, 0.4037], ["O", "2i", 0.1282, 0.6002, 0.0602], ["O", "2i", 0.1367, 0.0044, 0.8627], ["O", "2i", 0.1394, 0.1107, 0.2641], ["O", "2i", 0.2454, 0.9011, 0.6133], ["O", "2i", 0.2677, 0.471, 0.7432], ["O", "2i", 0.3858, 0.8434, 0.0947], ["O", "2i", 0.4124, 0.3836, 0.4058], ["O", "2i", 0.4537, 0.6899, 0.8648]], "relaxed_in": "r²SCAN", "starting_structure": "a measured one from the Crystallography Open Database"}, "ground_state": {"method": "r²SCAN", "program": "our DFT code", "energy_above_hull_meV_per_atom": 14, "magnetic_order": "none"}, "notes_on_the_results": {"notes": ["Aligned by the mean electrostatic potential, HSE06's valence-band top lies 0.81 eV below r²SCAN's, and its conduction-band bottom 0.24 eV above r²SCAN's, whose gap is 5.55 eV with the supercell's settings. Unless it is said below, a deep level stays put while those edges move, so its depth changes by that edge's shift.", "With r²SCAN, VASP also relaxed the states that are stable or nearly so in a larger supercell, of 180 atoms whose images lie 13.3 Å apart, and corrected them likewise. That changed their energies by −0.05 eV at +1, 0.00 eV at 0 and −0.03 eV at −1. The results include those changes, while the structures and any other state's energy are the first cell's. Counting from the valence-band top, the first cell alone gave (+1/−1) at 4.30 eV.", "The level (+1/−1) takes more than one electron at once (negative U), and there the charge 0 lies 0.95 eV higher.", "At a charge of +1, it has 1 O at 1.03 Å. At a charge of −1, it has 1 Si at 1.61 Å and 1 Ca at 2.23 Å.", "H₂ is taken as no richer than at 1000 K and 1 bar, and all else is at 0 K. Steam and hydrogen's other gaseous compounds are counted only as solids at 0 K, so in a crystal that hydrogen reduces easily the true formation energy is higher. With the Fermi level less than 2.05 eV above the valence-band top, or less than 0.02 eV below the conduction-band bottom, its energy is below zero, so it would form until it had pushed the Fermi level back.", "The remaining notes are on the crystal's structure and ground state.", "The crystal lies 14 meV per atom above another structure of this formula, a measured one (COD 9005777) in space group P-1 too but with its atoms arranged differently."]}, "run_times": {"this_property": ["Our DFT code, r²SCAN single point (30 atoms, 32 k-points): 10 s on 16 vCPUs (AMD EPYC).", "Our DFT code, HSE06 single point with band energies (30 atoms, 18 k-points, bands at 6 k-points): 2.8 min on 16 vCPUs (AMD EPYC).", "Our DFT code, r²SCAN single point with band energies (30 atoms, 60 k-points, bands at 4 k-points): 13 s on 16 vCPUs (AMD EPYC).", "Our DFT code, r²SCAN DFPT Γ-point phonons, permittivity and Born charges with their ground state (30 atoms, 32 k-points, further k-points of its own for the field's response): 1.9 min on 16 vCPUs (AMD EPYC).", "pydefect, finite-size charge corrections, 48 runs: 2 to 3 s each on 4 vCPUs (AMD EPYC), summing to 1.7 min.", "Its runs, timed or not, include those on the perfect crystal, and any on an element, but not those behind its hull of competing phases."]}}